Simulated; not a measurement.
{"fragment": "O", "formula": "O", "covered_by": "Si*, 14 in the cell, or 13.4 a nm²", "face": "δ-Ni₂Si(100)", "about": "Part of a network of reactions for the thermal atomic layer deposition of Ni2Si on itself. The slab was cut from the crystal at rev-vdW-DF2's lattice (a = 5.016, b = 3.715, c = 7.040 Å), and is 6.9 Å thick, with its lowest 44% of atoms held and Ni outermost. In rev-vdW-DF2 it had the lowest surface energy, by only 1 to 3%, of 57 endings of 9 low-index faces that aren't polar, each in its smallest cell, at chemical potentials midway between those of the film's equilibria with its two neighbouring solids. In rev-vdW-DF2's tests of this slab with Cl, CO and an adatom, a finer k-mesh than the energies' moved an energy of adsorption by up to 0.007 eV (0.5%), a wider cell (where the site was the same) by 0.009 eV (0.7%), and more held layers by 0.07 eV (5.0%), where the percentages are of those energies' mean size. The film is taken to be this form of the crystal, though it may grow in another, or be amorphous.", "method": "Plane-wave PAW DFT in our DFT code. rev-vdW-DF2 made the structures and vibrations, from starts that learned potentials proposed, and r²SCAN+rVV10, optB88-vdW and RPBE are single points on those structures. optB88-vdW is close kin to rev-vdW-DF2, so their agreement shows little. RPBE has no dispersion, so it binds large fragments too weakly, to the slab and to each other. A star marks what is adsorbed. Energies are electronic, with no zero-point energy unless they say so. PET-MAD ran with D3 dispersion. The slab is Ni48Si24, with its lowest 32 atoms held, in a cell of 1.05 nm² by 22.5 Å, with a dipole correction. Its k-mesh is 2×2 shifted for structures and 3×3 for energies, which are extrapolated from a Gaussian smearing of 0.2 eV. Each energy had a search for lower electronic states. rev-vdW-DF2's also tested for a magnet, and the other methods have spin only where it found one. In a bond or a structure the slab's atoms are marked (s) and the layer's (l), and z is from the slab's highest atom under the layer alone. Atoms count as bonded within 1.22 times the sum of their covalent radii plus 0.1 Å, and hollows of different stacking aren't told apart. Wavenumbers are with the slab held still, so by the reduced mass the stretch of a bond to one of its atoms is too low, by up to about half where that atom is much the lighter. The layer is held still too, so the stretch of a heavy atom's bond to one of its light atoms can be several times too low. The layer serves as the surface. Its atoms stay near their places in the lowest arrangement found in which all touch the slab, and none of the slab's moves by over about 1.8 Å. Each energy is taken against that layer alone. Whatever the equation names is added to the whole layer. Whether such a layer would form, or last at a process's temperature, isn't tested here.", "the_layer_alone_in_rev-vdW-DF2": {"copies_by_their_bonds": {"Si to 2 Ni": 4, "Si to 3 Ni and 2 Si": 4, "Si to 2 Ni and 1 Si": 2, "Si to 3 Ni and 1 Si": 2, "Si to 1 Ni": 2}, "contacts_of_bonding_length_between_copies": {"Si–Si": 18}}, "known_errors": ["Against 9 binding energies of H, O and small molecules on Ru, Rh and Ir, derived from measurements, the mean absolute error was 0.33 eV (29% of the mean size) in rev-vdW-DF2, 0.49 (43%) in r²SCAN+rVV10, 0.33 (29%) in optB88-vdW and 0.29 (25%) in RPBE. In rev-vdW-DF2, all of them were too strong. RPBE's error is mostly that of NH₃ and two alkanes, which it binds too weakly or not at all. In rev-vdW-DF2, 7 differences between them of over 0.2 eV (0.61 on average) were 25% off, and 100% had the right sign. So rev-vdW-DF2 missed our pass mark (0.2 eV and 25%, with differences under 50% off and 85% right in sign). Trends between faces are barely tested. No measured case had a halogen, a precursor or a large ligand, or was on Mo or a compound.", "That check is of clean faces. Among spectators only two values were checked, water's binding among O on Ru and CO's barrier to burning among O on Rh (with 0.44 of a layer, against the measured 0.5), and the mean absolute error was 0.18 eV (20% of the mean size) in rev-vdW-DF2, 0.33 (37%) in r²SCAN+rVV10, 0.18 (21%) in optB88-vdW and 0.27 (30%) in RPBE. These are too few for a pass.", "A lower arrangement may exist. A fragment that is no step's reactant has seldom had such a start.", "Of 161 random states and tops on covered faces, a search twice as long from another seed found one lower by over 0.1 eV for 29 (18%), by 1.12 eV at most, and only a higher one for 25. It found one for 1 of the 2 that had none.", "In 14 random cases with no spin in the narrower cells, VASP's r²SCAN+rVV10 gave the saddles' heights over their two ends within 0.008 eV of this program's on average (1.0% of their mean size), and 0.04 eV at worst."], "search": "The learned potential PET-MAD relaxed 32 starts. Another learned potential relaxed the lowest again, with more starts. DFT relaxed 2 of the proposed structures.", "reaction": "H2O(g) → O* + H2(g)", "its_energy_eV": {"covered": {"rev-vdW-DF2": -1.53, "r²SCAN+rVV10": -1.69, "optB88-vdW": -1.7, "RPBE": -1.07, "range": "0.63 eV, 42% of their mean size (0.17 eV without RPBE)", "signs": "agree"}, "clean": {"rev-vdW-DF2": -0.27, "r²SCAN+rVV10": -0.35, "optB88-vdW": -0.35, "RPBE": 0.05}}, "rise_from_the_clean_face_eV": {"rev-vdW-DF2": -1.26, "r²SCAN+rVV10": -1.34, "optB88-vdW": -1.34, "RPBE": -1.12, "range": "0.22 eV, 17% of their mean size (0.08 eV without RPBE)", "signs": "agree"}, "in_rev-vdW-DF2": {"bonded": "O to 2 Si", "bonded_on_the_clean_face": "O to 1 Ni and 1 Si", "bonds_to_the_slab_Å": {"O1–Si(l)": [1.66, 1.68]}, "bader_charge_e": -1.64, "work_function_eV": {"the_layer_alone": 4.92, "with_it": 4.93}, "wavenumbers_cm-1": "214 346 774", "structure_Å": "O1 0.00 0.00 1.52; Si(l) -1.08 -1.16 1.01; Si(l) 1.04 1.20 0.97"}, "run_times": ["a search for a fragment's layers with the learned potential PET-MAD (97 atoms): 3,870 s on 16 vCPUs (AMD EPYC).", "anneals by molecular dynamics, and relaxations with a learned potential, and not DFT (86 atoms): 100 s on one shared H100.", "relaxations with a learned potential, and not DFT, 2 runs (86 to 87 atoms): 1 to 8 s each on one shared H100.", "rev-vdW-DF2 relaxation of a slab in our DFT code, 7 runs (86 to 87 atoms): 56 to 162 s each on 16 vCPUs (AMD EPYC, Intel Xeon).", "rev-vdW-DF2 single point on a slab in our DFT code, with a search for lower electronic states, 3 runs (86 to 87 atoms): 22 to 330 s each on 16 vCPUs (AMD EPYC).", "a search for a fragment's poses with the learned potential PET-MAD (87 atoms): 138 s on 16 vCPUs (Intel Xeon).", "r²SCAN+rVV10 single point on a slab in our DFT code, with a search for lower electronic states, 2 runs (86 to 87 atoms): 114 to 149 s each on 16 vCPUs (AMD EPYC).", "optB88-vdW single point on a slab in our DFT code, with a search for lower electronic states, 2 runs (86 to 87 atoms): 45 to 47 s each on 16 vCPUs (AMD EPYC).", "RPBE single point on a slab in our DFT code, with a search for lower electronic states, 2 runs (86 to 87 atoms): 43 to 81 s each on 16 vCPUs (AMD EPYC, Intel Xeon).", "rev-vdW-DF2 force constants of an adsorbate by finite differences in our DFT code (87 atoms): 207 s on 16 vCPUs (Intel Xeon)."]}